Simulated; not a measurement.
{"defect": "Fe in place of In", "passivant": "H", "place": "3.0 Å into the amorphous In₂O₃ from interface 1, amorphous In₂O₃ under amorphous HfO₂", "stack": "amorphous HfO₂ on amorphous In₂O₃", "series": ["H beside an impurity on one In site of amorphous In₂O₃ (at In12) in a stack of amorphous HfO₂ on amorphous In₂O₃, by the impurity"], "model": "The clean cell has 250 atoms and is 11.0 × 11.0 Å in the plane. It repeats 14 Å of amorphous In₂O₃ and 12 Å of amorphous HfO₂, with no vacuum. The periodic stack has 14 Å of amorphous In₂O₃ and 12 Å of amorphous HfO₂, with two abrupt interfaces and no hydrogen. Both glasses were melted and quenched together, with walls to keep their cations from mixing, on the learned potential NEP89, and then annealed on the learned potential PET-MAD, while a restraint kept the layers from polarising along the normal. This one was chosen from 8 that r²SCAN relaxed, by their energies, gaps, built-in fields and odd coordinations. r²SCAN aged it by keeping whichever of 420 local disturbances lowered it without ordering the glass further, and relaxed its atoms and its period at a fixed area. It is one model of many possible local structures.", "method": "Plane-wave PAW DFT in our DFT code, with waves that fade out about a cutoff of 510 eV and end at 561, the one k-point (¼, ¼, ¼) and 0.01 eV of Gaussian smearing. The meta-GGA r²SCAN and the screened hybrid HSE06 each relaxed all the atoms, at a fixed lattice. The learned potential PET-MAD, which knows no charge, relaxed 44 starts of the bare defect and 82 with the passivant, and proposed their forms. Rough neutral single points, and then the relaxed states' orbitals, suggested which charges could be stable with the Fermi level between about -0.3 and 2.3 eV on HSE06's scale below. No charge past ±4 was tried, nor past ±2 in a cell that differs from the clean one only by an O atom or an added H. This case is an exception, as its search went on to +5. r²SCAN relaxed the likeliest forms, and any that were built by rule, with the charge +5, +4, +3, +2, +1, 0 or −1 when bare and +5, +4, +3, +2, +1, 0 or −1 with the passivant. In each charge that the bare defect or the passivated one held, it also relaxed any new form among the lowest two that another learned potential found from those forms and 32 or more distortions. For the bare and the passivated defect that search had two rounds, whose starts and forms are counted together, repeats included. The second had more and other distortions, and handed up to twice as many forms to r²SCAN. In the end, in the model of the images, one Gaussian and its dipole were replaced, unless that gave a lower energy, by three Gaussian charges of either sign, at the defect's centre and 4 Å above and below it, which add up to its own and are fitted to the far atoms' potential. The forms were then ranked again. HSE06 relaxed the lowest of them, and further starts. Each charge's lowest state was then solved again with a free spin and a search for lower electronic states. A charge counts only if it stays at the defect, and its periodic images are removed by this study's own solution of Komsa and Pasquarello's model for layered dielectrics. The single points are only of the charges that HSE06 holds. So small a cell can't show a shallow level. A layer's band edges are calculated apart, in the same functional on a k-mesh, and lined up by the potential at its inner atoms. They are the bulk material's, and lack a thin layer's confinement, though a monolayer's are those of the lone sheet. A crystal's have r²SCAN's shift from spin–orbit coupling, which nothing else has, and a glass's lie in the tails of its bands. No energy has vibrations or temperature.", "known_errors": "Against 10 measured activation energies of H₂'s reaction with dangling bonds and of the H's loss, with zero-point terms, HSE06 was 0.35 eV off on average (16% of their size). That missed our marks, but beat predicting no change between like cases. The others' mean misses were: HISS 0.36 eV (17%), r²SCAN 0.39 eV (18%). At the Si and Ge of a channel, its barriers counted from H₂ in the gas were on average 0.33 eV too low (21%), and its energies to free an H atom 0.48 eV too high (18%). Some of the measured barriers count from H₂ dissolved in the oxide, which could move that first error by 0.1 eV (6%) either way. Those are all in Si, SiGe, SiC or SiO₂, and no other material's, passivant's or step's energy was checked. r²SCAN's anharmonic X–H stretches were on average 2.6% from 12 measured ones, some of them on free surfaces. That failed our check, as it did no better between like cases than predicting no change. Against 10 measured levels of dangling bonds at Si and SiC under SiO₂, HSE06 was 0.58 eV off on average (28% of the gap). That failed our check, as it did no better between like cases than predicting no change. On Si its +1/0 levels were on average 0.31 eV too low (28%), and its 0/−1 levels 0.13 eV too high (12%). On SiC those of a C adatom over a second-layer C, which may not be the measured centre, were 2.01 eV too high (62%). Against 46 measured levels of main-group defects in bulk crystals, placed in the middle of such stacks' channels, HSE06 gave a value for 43, and was 0.13 eV off on average (7% of the gap). That missed our marks, but beat predicting no change between like cases. Against 24 measured levels of transition metals placed likewise, HSE06 was 0.18 eV off on average (13% of the gap). That passed our check. Against 9 measured levels in insulators, which are less surely assigned, HSE06 gave a value for 7, and was 0.54 eV off on average (8% of the insulator's calculated gap), mostly too low. That missed our marks, but beat predicting no change between like cases. Against 36 measured valence offsets at insulators, HSE06 was 0.73 eV off on average (36% of their size), mostly too low. That missed our marks, but beat predicting no change between like cases. HSE06's isotropic hyperfine couplings were a median of 22% from 9 measured ones. That missed our marks, but beat predicting no change between like cases. A 4×4 k-mesh moved r²SCAN's formation energies of seven defects by up to 0.03 eV (about 1%) in a stack on Si that is 12 Å wide, and a Si vacancy's by 0.18 eV (about 5%) in one of 11 Å. The search for forms had one round unless the method says two, and it can miss a lower one, above all in a glass. After one round, a harder search put some charge over 0.1 eV lower in r²SCAN in 18 of 70 random defects, by 0.55 eV on average (19% of those formation energies) and up to 1.3. After two, a third round did so in 8 of 50 others, by 0.47 eV on average (23% of those formation energies) and up to 1.0. A state with fewer than two unpaired electrons had our DFT code's light search for lower electronic states, and its standard one lowered none of 180 such states. In 139 defects, VASP's r²SCAN levels on the same structures differed by 0.02 eV on average (0.8% of the first layer's HSE06 gap). In 73 cases drawn at random, a wider search from another seed found a passivated form over 0.1 eV lower in r²SCAN for 21, by up to 3.44 eV (74% of its binding energy). In 69 cases, VASP's r²SCAN binding energy on the same structures differed by 0.03 eV on average (0.5%).", "notes": ["The lone interstitial: In HSE06's charge +1 it brings the new bonds In13–O174 and O226–H251.", "Bare: In HSE06 these atoms have left their sites in the clean stack, by up to 1.9 Å: in charge +4, +3 and +2, In5 and O61. The energies and levels of such a charge include that rearrangement.", "Bare: In charge +2 the atoms ended in different forms in HSE06 and r²SCAN, so part of their difference is one of structure.", "Bare: In HSE06's charge +4, +3 and +2 the stack has rebonded well beyond the defect, and an atom over 5 Å away has moved by over 1 Å. Its energy and levels include that rearrangement.", "Bare: In HSE06's charge +3 and +2 the stack's own anions have bonded to each other (O61–O128), which takes two holes. A level that makes such a bond may be the stack's own, and the search reaches it beside only some defects.", "Bare: A level within about 1 eV of an edge of amorphous In₂O₃ may be that of a carrier which the glass traps by itself, beside the defect.", "Bare: At a level outside the gap of amorphous In₂O₃, one of the two charges would in time give its carrier to those bands. It stays at the defect here, since this thin cell's gap is wider or its own atoms hold it.", "Bare: In r²SCAN charge +2 has another spin than in HSE06.", "With the passivant: In HSE06 these atoms have left their sites in the clean stack, by up to 1.9 Å: in charge +4 and +3, In5 and O61. The energies and levels of such a charge include that rearrangement.", "With the passivant: In charge +3 the atoms ended in different forms in HSE06 and r²SCAN, so part of their difference is one of structure.", "With the passivant: In HSE06's charge +4 and +3 the stack has rebonded well beyond the defect, and an atom over 5 Å away has moved by over 1 Å. Its energy and levels include that rearrangement.", "With the passivant: In HSE06's charge +4 and +3 the stack's own anions have bonded to each other (O61–O128), which takes two holes. A level that makes such a bond may be the stack's own, and the search reaches it beside only some defects.", "With the passivant: A level within about 1 eV of an edge of amorphous In₂O₃ may be that of a carrier which the glass traps by itself, beside the defect.", "With the passivant: In r²SCAN charge +3 has another spin than in HSE06."], "conventions": "Edges, levels and orbitals count from each functional's own valence edge of amorphous In₂O₃, where that layer comes nearest to the bare defect, though a lone interstitial inside that layer counts from the edge at its own place. A built-in field makes that edge vary with depth, which moves any energy that changes the charge. A binding energy is what it takes to remove the passivant, and a reaction energy is negative where passivation gives energy off. An energy at an edge or at mid-gap has the Fermi level there in amorphous In₂O₃, and each defect in its lowest held charge. Atoms keep their numbers in the clean stack, added ones follow those, and z runs across the layers. Each near atom is at its periodic image nearest the defect, so a bond may cross the cell's edge. An IAO charge is an atom's charge in our DFT code's intrinsic atomic orbitals.", "band_edges_eV": {"HSE06": {"amorphous In₂O₃": {"valence": 0.0, "conduction": 2.04}, "amorphous HfO₂": {"valence": -0.25, "conduction": 5.3}}, "HISS": {"amorphous In₂O₃": {"valence": 0.0, "conduction": 2.96}, "amorphous HfO₂": {"valence": -0.27, "conduction": 6.08}}, "TASK": {"amorphous In₂O₃": {"valence": 0.0, "conduction": 2.02}, "amorphous HfO₂": {"valence": -0.25, "conduction": 5.07}}, "r²SCAN": {"amorphous In₂O₃": {"valence": 0.0, "conduction": 1.12}, "amorphous HfO₂": {"valence": -0.24, "conduction": 4.2}}}, "binding_energy_eV": {"against a free H atom": {"with both in charge +4": {"HSE06": 6.04, "HISS": 6.66, "r²SCAN": 5.32}, "with both in charge +3": {"HSE06": 4.47, "HISS": 4.97, "r²SCAN": 3.92}, "with both in charge +2": {"HSE06": 4.28, "HISS": 4.07, "r²SCAN": 4.76}, "with both in charge +1": {"HSE06": 4.84, "HISS": 5.35, "r²SCAN": 4.17}, "at the valence edge": {"HSE06": 5.54, "HISS": 6.14, "r²SCAN": 4.79}, "at mid-gap": {"HSE06": 4.53, "HISS": 4.79, "r²SCAN": 4.5}, "at the conduction edge": {"HSE06": 4.07, "HISS": 3.73, "r²SCAN": 4.17}}, "against interstitial H, as found at one place 4.9 Å into the amorphous In₂O₃": {"at the conduction edge, where HSE06 gives that the charge +1": {"HSE06": 0.24, "r²SCAN": 0.21}}}, "reaction_energy_at_mid-gap_eV": {"exchanging atoms with H₂ molecules": {"HSE06": -2.26, "HISS": -2.53, "r²SCAN": -2.17}}, "effect on the gap of amorphous In₂O₃": {"bare, it has a deep level in the gap; with the passivant, it has a deep level in the gap, though the search didn't reach charge +5, which may be lower": ["HSE06", "HISS", "TASK", "r²SCAN"]}, "lowest_held_charges_as_the_Fermi_level_rises_through_that_gap": {"bare": {"HSE06": ["+3", "+2", "0"], "HISS": ["+3", "+2", "0"], "TASK": ["+3", "+2", "0"], "r²SCAN": ["+3", "+1"]}, "passivated": {"HSE06": ["+4", "+3", "+1"], "HISS": ["+4", "+3", "+1"], "TASK": ["+4", "+2", "+1"], "r²SCAN": ["+4", "+2", "+1"]}}, "charge_transition_levels_eV": {"bare": {"+4/+3": {"HSE06": -0.49, "HISS": -0.52, "TASK": -1.09, "r²SCAN": -0.53}, "+3/+2": {"HSE06": 1.2, "HISS": 1.3, "TASK": 0.69, "r²SCAN": 0.83}, "+3/+1": {"HSE06": 1.45, "HISS": 1.91, "TASK": 0.79, "r²SCAN": 0.66}, "+2/+1, which are never the lowest together in HSE06": {"HSE06": 1.71, "HISS": 2.51, "TASK": 0.89, "r²SCAN": 0.49}, "+2/0": {"HSE06": 1.48, "HISS": 1.93, "TASK": 0.87, "r²SCAN": 0.83}, "+1/0, which are never the lowest together in HSE06": {"HSE06": 1.26, "HISS": 1.35, "TASK": 0.85, "r²SCAN": 1.17}}, "passivated": {"+4/+3": {"HSE06": 1.07, "HISS": 1.17, "TASK": 0.56, "r²SCAN": 0.87}, "+4/+2": {"HSE06": 1.24, "HISS": 1.69, "TASK": 0.55, "r²SCAN": 0.43}, "+3/+2, which are never the lowest together in HSE06": {"HSE06": 1.4, "HISS": 2.2, "TASK": 0.54, "r²SCAN": -0.02}, "+3/+1": {"HSE06": 1.27, "HISS": 1.72, "TASK": 0.61, "r²SCAN": 0.53}, "+2/+1, which are never the lowest together in HSE06": {"HSE06": 1.14, "HISS": 1.23, "TASK": 0.67, "r²SCAN": 1.07}}}, "agreement_of_the_functionals": {"spread_of_the_binding_energy_at_mid-gap": "0.29 eV, or 6% of HSE06's binding energy", "all_give_the_reaction_with_the_elements_one_sign": true}, "bare_at_mid-gap_in_HSE06": [{"charge": "+3", "net_spin_moment_mu_B": 4, "atoms": [{"atom": "Fe251", "bonds_angstrom": {"O61": 1.849, "O130": 1.861, "O111": 1.863, "O107": 1.874, "O220": 1.902}, "iao_charge": 1.79}, {"atom": "In5", "bonds_angstrom": {"O202": 2.065, "O173": 2.076, "O239": 2.172, "O104": 2.215, "O89": 2.279}, "iao_charge": 1.24, "iao_charge_in_the_clean_stack": 1.2}, {"atom": "O61", "bonds_angstrom": {"O128": 1.391, "Fe251": 1.849}, "bond_angles_degrees": [120.5], "iao_charge": -0.39, "iao_charge_in_the_clean_stack": -0.83}, {"atom": "O128", "bonds_angstrom": {"O61": 1.391, "In51": 2.214, "In30": 2.28}, "bond_angles_degrees": [106.7, 111.1, 140.5], "iao_charge": -0.38, "iao_charge_in_the_clean_stack": -0.82}, {"atom": "In7", "bonds_angstrom": {"O85": 2.108, "O115": 2.119, "O84": 2.148, "O88": 2.203, "O121": 2.225}, "iao_charge": 1.27, "iao_charge_in_the_clean_stack": 1.23}, {"atom": "In9", "bonds_angstrom": {"O213": 2.074, "O63": 2.116, "O211": 2.147, "O53": 2.156, "O94": 2.284}, "iao_charge": 1.23, "iao_charge_in_the_clean_stack": 1.22}, {"atom": "O71", "bonds_angstrom": {"In45": 2.031, "In52": 2.109, "In37": 2.159}, "bond_angles_degrees": [102.9, 107.6, 117.1], "iao_charge": -0.81, "iao_charge_in_the_clean_stack": -0.81}, {"atom": "In11", "bonds_angstrom": {"O239": 2.028, "O223": 2.064, "O233": 2.073, "O121": 2.092}, "bond_angles_degrees": [96.0, 97.4, 103.2, 106.7, 106.9, 138.5], "iao_charge": 1.21, "iao_charge_in_the_clean_stack": 1.2}], "new_bonds_angstrom": {"In5–O89": 2.28, "In5–O104": 2.22, "In13–O174": 2.14, "In16–O184": 2.27, "In23–O78": 2.42, "In30–O233": 2.31, "In44–O111": 2.21, "O61–O128": 1.39, "O61–Fe251": 1.85, "O107–Fe251": 1.87, "O111–Fe251": 1.86, "O130–Fe251": 1.86, "Hf138–O227": 2.37, "O220–Fe251": 1.9}, "broken_bonds_angstrom": {"In5–O61": 3.83, "In5–O128": 3.87, "In7–O61": 4.06, "In9–O71": 2.77, "In11–O128": 2.9, "In13–O90": 2.91, "In15–O111": 2.98, "In19–O213": 2.71, "In23–O111": 3.18, "In24–O61": 2.89, "In24–O174": 2.96, "In36–O209": 2.71, "In37–O83": 2.86, "In39–O117": 2.5, "In42–O81": 2.85, "In44–O239": 2.94, "In45–O233": 3.25, "O129–Hf131": 3.11, "Hf138–O184": 2.99, "Hf169–O183": 3.04}, "largest_move_of_a_host_atom_angstrom": {"within 5 Å": 1.64, "beyond": 1.86}, "hirshfeld_spins": {"Fe251": 3.56}, "hyperfine_couplings_MHz": [{"atom": "O220", "isotope": "O-17", "isotropic": -19.9, "principal_values": [-28.6, -18.6, -12.5]}, {"atom": "Fe251", "isotope": "Fe-57", "isotropic": -21.0, "principal_values": [-26.2, -21.2, -15.6]}, {"atom": "O61", "isotope": "O-17", "isotropic": -8.4, "principal_values": [-23.9, -11.5, 10.3]}, {"atom": "O111", "isotope": "O-17", "isotropic": -10.8, "principal_values": [-14.8, -9.8, -7.9]}], "localised_orbitals": [{"eV": 2.1, "spin": "up", "filling": 0.0, "share_on_the_near_atoms": 0.87, "largest_shares": {"Fe251": 0.3, "O61": 0.2, "O130": 0.1, "O111": 0.08}}, {"eV": 3.13, "spin": "down", "filling": 0.0, "share_on_the_near_atoms": 0.91, "largest_shares": {"Fe251": 0.72}}, {"eV": 3.29, "spin": "down", "filling": 0.0, "share_on_the_near_atoms": 0.94, "largest_shares": {"Fe251": 0.75}}], "included_correction_for_periodic_images_eV": 0.56}], "passivated_in_HSE06": [{"charge": "+4", "net_spin_moment_mu_B": 4, "atoms": [{"atom": "Fe251", "bonds_angstrom": {"O61": 1.838, "O130": 1.855, "O107": 1.856, "O111": 1.863, "O220": 1.941}, "iao_charge": 1.79}, {"atom": "H252", "bonds_angstrom": {"O226": 0.974}, "iao_charge": 0.38}, {"atom": "In5", "bonds_angstrom": {"O202": 2.069, "O173": 2.08, "O239": 2.178, "O104": 2.219, "O89": 2.278, "O112": 2.491}, "iao_charge": 1.24, "iao_charge_in_the_clean_stack": 1.2}, {"atom": "O61", "bonds_angstrom": {"O128": 1.392, "Fe251": 1.838}, "bond_angles_degrees": [119.4], "iao_charge": -0.39, "iao_charge_in_the_clean_stack": -0.83}, {"atom": "O128", "bonds_angstrom": {"O61": 1.392, "In51": 2.226, "In30": 2.277}, "bond_angles_degrees": [105.8, 110.7, 142.7], "iao_charge": -0.39, "iao_charge_in_the_clean_stack": -0.82}, {"atom": "In7", "bonds_angstrom": {"O115": 2.111, "O85": 2.123, "O84": 2.143, "O121": 2.209, "O88": 2.21}, "iao_charge": 1.28, "iao_charge_in_the_clean_stack": 1.23}, {"atom": "In9", "bonds_angstrom": {"O213": 2.074, "O63": 2.114, "O211": 2.142, "O53": 2.159, "O94": 2.28}, "iao_charge": 1.23, "iao_charge_in_the_clean_stack": 1.22}, {"atom": "O71", "bonds_angstrom": {"In45": 2.026, "In52": 2.099, "In37": 2.161}, "bond_angles_degrees": [102.6, 109.1, 118.2], "iao_charge": -0.81, "iao_charge_in_the_clean_stack": -0.81}], "new_bonds_angstrom": {"In5–O89": 2.28, "In5–O104": 2.22, "In5–O112": 2.49, "In13–O174": 2.13, "In16–O184": 2.23, "In23–O78": 2.35, "In30–O233": 2.29, "In44–O111": 2.2, "O61–O128": 1.39, "O61–Fe251": 1.84, "O107–Fe251": 1.86, "O111–Fe251": 1.86, "O130–Fe251": 1.86, "Hf138–O227": 2.35, "O220–Fe251": 1.94, "O226–H252": 0.97}, "broken_bonds_angstrom": {"In5–O61": 3.84, "In5–O128": 3.92, "In7–O61": 4.01, "In9–O71": 2.82, "In11–O128": 2.9, "In13–O90": 2.92, "In15–O111": 3.08, "In19–O213": 2.75, "In23–O111": 3.22, "In24–O61": 2.9, "In24–O174": 2.99, "In36–O209": 2.75, "In37–O83": 2.86, "In42–O81": 2.84, "In44–O239": 2.96, "In45–O233": 3.28, "O129–Hf131": 3.12, "Hf138–O184": 3.03, "Hf169–O183": 3.07}, "largest_move_of_a_host_atom_angstrom": {"within 5 Å": 1.63, "beyond": 1.89}, "hirshfeld_spins": {"Fe251": 3.54}, "hyperfine_couplings_MHz": [{"atom": "O220", "isotope": "O-17", "isotropic": -18.4, "principal_values": [-28.1, -15.3, -11.7]}, {"atom": "Fe251", "isotope": "Fe-57", "isotropic": -20.0, "principal_values": [-25.1, -20.3, -14.5]}, {"atom": "O61", "isotope": "O-17", "isotropic": -8.4, "principal_values": [-24.2, -10.4, 9.6]}, {"atom": "O111", "isotope": "O-17", "isotropic": -10.9, "principal_values": [-15.2, -9.7, -7.7]}], "localised_orbitals": [{"eV": 1.97, "spin": "up", "filling": 0.0, "share_on_the_near_atoms": 0.83, "largest_shares": {"Fe251": 0.3, "O61": 0.19, "O130": 0.1, "O107": 0.07}}, {"eV": 2.9, "spin": "down", "filling": 0.0, "share_on_the_near_atoms": 0.89, "largest_shares": {"Fe251": 0.72}}, {"eV": 3.03, "spin": "down", "filling": 0.0, "share_on_the_near_atoms": 0.95, "largest_shares": {"Fe251": 0.75}}], "included_correction_for_periodic_images_eV": 1.01, "near_atoms_angstrom": {"Fe251": [0.58, 0.32, 0.59], "O220": [-1.25, -0.32, 0.53], "O111": [1.1, -0.14, -1.14], "O130": [1.01, -1.39, 1.14], "O61": [0.46, 2.1, 0.13], "H252": [-1.9, 0.21, -1.29], "O107": [1.07, 0.99, 2.25], "O128": [0.08, 2.45, -1.16], "In21": [-0.98, -2.31, 1.39], "In3": [-2.76, 0.94, 1.3], "O226": [-2.56, 0.02, -1.97], "In51": [1.26, 1.33, -2.67], "O104": [-0.21, -3.43, -0.43], "O87": [3.54, -0.7, 0.34], "O217": [-3.06, 2.29, -0.23], "In29": [2.99, -1.78, 2.08], "In39": [-1.69, -1.17, -3.59], "In24": [2.12, 2.76, 2.42], "In30": [-1.77, 3.76, -0.92], "In46": [-3.79, -1.81, -0.78], "O225": [-2.92, -3.01, 0.9], "O120": [-4.17, -0.61, 0.84], "In15": [4.11, -0.56, -1.62], "O112": [2.73, -3.48, 0.75], "O121": [2.85, 2.91, -2.24], "O89": [-0.06, -4.09, 2.36], "O84": [4.02, 2.43, 1.42], "O173": [-0.93, 4.84, 0.66], "O202": [2.16, 4.52, 1.38], "In5": [0.86, -5.11, 0.54], "In7": [4.25, 3.22, -0.56], "O88": [5.15, 1.23, -0.87], "O239": [2.14, -5.11, -1.22], "In52": [-1.28, 4.04, -4.28], "In45": [0.41, -4.12, -4.9], "O85": [-5.44, 3.49, -2.2], "O115": [4.77, 5.17, 0.05], "O213": [-0.88, -3.41, -6.45], "O71": [-0.03, 5.04, -5.64], "In37": [1.93, 4.21, -6.02], "O211": [1.08, -3.02, -8.67], "In9": [-0.28, -4.56, -8.07], "O53": [1.58, 5.36, -7.89], "O63": [-0.74, 4.58, -8.97], "O94": [-1.85, -4.05, -9.65]}}, {"charge": "+3", "net_spin_moment_mu_B": 5, "atoms": [{"atom": "Fe251", "bonds_angstrom": {"O220": 1.925, "O61": 1.941, "O111": 1.976, "O107": 1.981, "O130": 1.999}, "iao_charge": 1.82}, {"atom": "H252", "bonds_angstrom": {"O226": 0.977}, "iao_charge": 0.38}, {"atom": "In5", "bonds_angstrom": {"O202": 2.057, "O173": 2.084, "O239": 2.163, "O104": 2.202, "O89": 2.292, "O112": 2.487}, "iao_charge": 1.24, "iao_charge_in_the_clean_stack": 1.2}, {"atom": "O61", "bonds_angstrom": {"O128": 1.442, "Fe251": 1.941}, "bond_angles_degrees": [118.0], "iao_charge": -0.55, "iao_charge_in_the_clean_stack": -0.83}, {"atom": "O128", "bonds_angstrom": {"O61": 1.442, "In51": 2.228, "In30": 2.247}, "bond_angles_degrees": [105.4, 107.5, 139.9], "iao_charge": -0.43, "iao_charge_in_the_clean_stack": -0.82}, {"atom": "In7", "bonds_angstrom": {"O115": 2.11, "O85": 2.127, "O84": 2.147, "O121": 2.207, "O88": 2.21}, "iao_charge": 1.28, "iao_charge_in_the_clean_stack": 1.23}, {"atom": "In9", "bonds_angstrom": {"O213": 2.08, "O63": 2.115, "O211": 2.154, "O53": 2.158, "O94": 2.308}, "iao_charge": 1.23, "iao_charge_in_the_clean_stack": 1.22}, {"atom": "O71", "bonds_angstrom": {"In45": 2.036, "In52": 2.112, "In37": 2.176}, "bond_angles_degrees": [101.8, 106.4, 115.1], "iao_charge": -0.8, "iao_charge_in_the_clean_stack": -0.81}], "new_bonds_angstrom": {"In5–O89": 2.29, "In5–O104": 2.2, "In5–O112": 2.49, "In13–O174": 2.12, "In16–O184": 2.26, "In23–O78": 2.41, "In30–O233": 2.33, "In44–O111": 2.14, "O61–O128": 1.44, "O61–Fe251": 1.94, "O107–Fe251": 1.98, "O111–Fe251": 1.98, "O130–Fe251": 2.0, "Hf138–O227": 2.39, "O220–Fe251": 1.92, "O226–H252": 0.98}, "broken_bonds_angstrom": {"In5–O61": 3.69, "In5–O128": 3.74, "In7–O61": 3.79, "In9–O71": 2.68, "In11–O128": 2.55, "In13–O90": 2.97, "In15–O111": 3.08, "In19–O213": 2.7, "In23–O111": 3.08, "In24–O174": 3.1, "In36–O209": 2.72, "In37–O83": 2.78, "In42–O81": 2.82, "In44–O239": 3.12, "In45–O233": 3.15, "O129–Hf131": 3.07, "Hf138–O184": 2.99, "Hf169–O183": 2.96}, "largest_move_of_a_host_atom_angstrom": {"within 5 Å": 1.45, "beyond": 1.92}, "hirshfeld_spins": {"Fe251": 4.18}, "hyperfine_couplings_MHz": [{"atom": "Fe251", "isotope": "Fe-57", "isotropic": -23.2, "principal_values": [-23.4, -23.3, -22.9]}, {"atom": "O61", "isotope": "O-17", "isotropic": -14.1, "principal_values": [-19.2, -15.2, -7.9]}, {"atom": "O220", "isotope": "O-17", "isotropic": -12.3, "principal_values": [-17.8, -10.5, -8.5]}, {"atom": "O111", "isotope": "O-17", "isotropic": -12.3, "principal_values": [-17.3, -11.2, -8.5]}], "localised_orbitals": [{"eV": 0.33, "spin": "up", "filling": 1.0, "share_on_the_near_atoms": 0.87, "largest_shares": {"O61": 0.28, "Fe251": 0.18, "O128": 0.13, "O130": 0.09}}, {"eV": 4.03, "spin": "down", "filling": 0.0, "share_on_the_near_atoms": 0.79, "largest_shares": {"Fe251": 0.66}}, {"eV": 4.05, "spin": "down", "filling": 0.0, "share_on_the_near_atoms": 0.87, "largest_shares": {"Fe251": 0.72}}, {"eV": 4.19, "spin": "down", "filling": 0.0, "share_on_the_near_atoms": 0.67, "largest_shares": {"Fe251": 0.53}}], "included_correction_for_periodic_images_eV": 0.62}, {"charge": "+2", "net_spin_moment_mu_B": 4, "atoms": [{"atom": "Fe251", "bonds_angstrom": {"O111": 1.768, "O61": 1.803, "O107": 1.883, "O130": 1.92, "O87": 2.099}, "iao_charge": 1.8}, {"atom": "H252", "bonds_angstrom": {"O220": 0.976}, "iao_charge": 0.38}, {"atom": "In7", "bonds_angstrom": {"O85": 2.13, "O84": 2.138, "O115": 2.139, "O88": 2.168, "O121": 2.245}, "iao_charge": 1.25, "iao_charge_in_the_clean_stack": 1.23}, {"atom": "O61", "bonds_angstrom": {"Fe251": 1.803, "In5": 2.185, "In24": 2.35}, "bond_angles_degrees": [91.4, 99.0, 141.9], "iao_charge": -0.83, "iao_charge_in_the_clean_stack": -0.83}, {"atom": "In13", "bonds_angstrom": {"O60": 2.032, "O185": 2.058, "O56": 2.113, "O84": 2.118, "O174": 2.19}, "iao_charge": 1.19, "iao_charge_in_the_clean_stack": 1.19}, {"atom": "O90", "bonds_angstrom": {"In38": 2.105, "In1": 2.138, "Hf146": 2.222}, "bond_angles_degrees": [102.5, 104.5, 106.6], "iao_charge": -0.83, "iao_charge_in_the_clean_stack": -0.81}, {"atom": "In15", "bonds_angstrom": {"O64": 2.061, "O127": 2.102, "O87": 2.109, "O88": 2.219, "O96": 2.235}, "iao_charge": 1.22, "iao_charge_in_the_clean_stack": 1.22}, {"atom": "O111", "bonds_angstrom": {"Fe251": 1.768, "In51": 2.11}, "bond_angles_degrees": [126.7], "iao_charge": -0.82, "iao_charge_in_the_clean_stack": -0.82}], "new_bonds_angstrom": {"In13–O174": 2.19, "O61–Fe251": 1.8, "O87–Fe251": 2.1, "O107–Fe251": 1.88, "O111–Fe251": 1.77, "O130–Fe251": 1.92, "O220–H252": 0.98}, "broken_bonds_angstrom": {"In7–O61": 2.82, "In13–O90": 2.91, "In15–O111": 2.69, "In23–O111": 2.83, "O113–Hf142": 2.88, "O129–Hf131": 3.15, "Hf169–O183": 2.97}, "largest_move_of_a_host_atom_angstrom": {"within 5 Å": 0.41, "beyond": 0.55}, "hirshfeld_spins": {"Fe251": 3.48}, "hyperfine_couplings_MHz": [{"atom": "O87", "isotope": "O-17", "isotropic": -18.1, "principal_values": [-29.0, -12.9, -12.5]}, {"atom": "O111", "isotope": "O-17", "isotropic": -7.2, "principal_values": [-16.1, -7.8, 2.3]}, {"atom": "O61", "isotope": "O-17", "isotropic": -5.4, "principal_values": [-14.8, -6.1, 4.6]}, {"atom": "Fe251", "isotope": "Fe-57", "isotropic": -10.7, "principal_values": [-14.5, -13.7, -4.1]}], "localised_orbitals": [{"eV": 2.54, "spin": "up", "filling": 0.0, "share_on_the_near_atoms": 0.8, "largest_shares": {"Fe251": 0.35, "O61": 0.13, "O111": 0.12, "O107": 0.1}}, {"eV": 3.22, "spin": "down", "filling": 0.0, "share_on_the_near_atoms": 0.93, "largest_shares": {"Fe251": 0.76}}, {"eV": 3.27, "spin": "down", "filling": 0.0, "share_on_the_near_atoms": 0.9, "largest_shares": {"Fe251": 0.71}}], "included_correction_for_periodic_images_eV": 0.3}, {"charge": "+1", "net_spin_moment_mu_B": 5, "atoms": [{"atom": "Fe251", "bonds_angstrom": {"O111": 1.892, "O107": 1.979, "O87": 2.022, "O130": 2.032, "O61": 2.102}, "iao_charge": 1.84}, {"atom": "H252", "bonds_angstrom": {"O220": 0.974}, "iao_charge": 0.38}, {"atom": "In13", "bonds_angstrom": {"O60": 2.042, "O185": 2.067, "O84": 2.078, "O56": 2.104, "O174": 2.185}, "iao_charge": 1.19, "iao_charge_in_the_clean_stack": 1.19}, {"atom": "O90", "bonds_angstrom": {"In38": 2.101, "In1": 2.136, "Hf146": 2.216}, "bond_angles_degrees": [104.2, 105.2, 108.1], "iao_charge": -0.83, "iao_charge_in_the_clean_stack": -0.81}, {"atom": "O113", "bonds_angstrom": {"Hf139": 2.095, "Hf156": 2.132, "In21": 2.168}, "bond_angles_degrees": [107.9, 121.3, 128.3], "iao_charge": -0.81, "iao_charge_in_the_clean_stack": -0.81}, {"atom": "Hf142", "bonds_angstrom": {"O89": 2.033, "O116": 2.05, "O250": 2.1, "O55": 2.138, "O245": 2.173, "O231": 2.223}, "iao_charge": 1.58, "iao_charge_in_the_clean_stack": 1.6}, {"atom": "O129", "bonds_angstrom": {"Hf169": 2.065, "Hf147": 2.117, "Hf166": 2.129}, "bond_angles_degrees": [105.6, 113.0, 132.5], "iao_charge": -0.77, "iao_charge_in_the_clean_stack": -0.78}, {"atom": "Hf131", "bonds_angstrom": {"O180": 2.011, "O218": 2.014, "O123": 2.057, "O177": 2.125, "O171": 2.211, "O56": 2.339}, "iao_charge": 1.6, "iao_charge_in_the_clean_stack": 1.6}], "new_bonds_angstrom": {"In13–O174": 2.19, "O61–Fe251": 2.1, "O87–Fe251": 2.02, "O107–Fe251": 1.98, "O111–Fe251": 1.89, "O130–Fe251": 2.03, "O220–H252": 0.97}, "broken_bonds_angstrom": {"In13–O90": 2.96, "O113–Hf142": 2.85, "O129–Hf131": 3.13, "Hf169–O183": 2.97}, "largest_move_of_a_host_atom_angstrom": {"within 5 Å": 0.38, "beyond": 0.58}, "hirshfeld_spins": {"Fe251": 4.23}, "hyperfine_couplings_MHz": [{"atom": "Fe251", "isotope": "Fe-57", "isotropic": -20.4, "principal_values": [-20.6, -20.4, -20.3]}, {"atom": "O87", "isotope": "O-17", "isotropic": -13.3, "principal_values": [-20.3, -10.0, -9.6]}, {"atom": "O130", "isotope": "O-17", "isotropic": -11.5, "principal_values": [-17.2, -9.1, -8.2]}, {"atom": "O61", "isotope": "O-17", "isotropic": -11.8, "principal_values": [-15.8, -10.6, -9.0]}], "localised_orbitals": [{"eV": 0.2, "spin": "up", "filling": 1.0, "share_on_the_near_atoms": 0.72, "largest_shares": {"Fe251": 0.18, "O61": 0.17, "O111": 0.15, "O130": 0.11}}, {"eV": 3.91, "spin": "down", "filling": 0.0, "share_on_the_near_atoms": 0.88, "largest_shares": {"Fe251": 0.78}}, {"eV": 4.0, "spin": "down", "filling": 0.0, "share_on_the_near_atoms": 0.78, "largest_shares": {"Fe251": 0.64}}, {"eV": 4.09, "spin": "down", "filling": 0.0, "share_on_the_near_atoms": 0.66, "largest_shares": {"Fe251": 0.53}}], "included_correction_for_periodic_images_eV": 0.09}], "hydrogen's_vibrations_in_r²SCAN": {"charge": "+4", "stretches_with_only_that_bond's_atoms_moving_per_cm": [{"bond": "O226–H252", "length_angstrom": 0.979, "with_H": {"harmonic": 3495, "anharmonic_fundamental": 3266}, "with_D": {"harmonic": 2544, "anharmonic_fundamental": 2423}}], "harmonic_modes_of_its_H_with_all_other_atoms_held_per_cm": [636, 1005, 3393], "their_zero_point_energy_eV": {"H": 0.312, "D": 0.221}}, "higher_forms_with_the_passivant": {"charge +4": {"r²SCAN": [{"eV_higher": 0.21, "net_spin_moment_mu_B": 4, "new_bonds_angstrom": {"In5–O89": 2.26, "In5–O104": 2.24, "In13–O174": 2.16, "In16–O184": 2.24, "In23–O78": 2.3, "In30–O233": 2.29, "In44–O111": 2.28, "O61–O128": 1.42, "O61–Fe251": 1.84, "O107–Fe251": 1.84, "O111–Fe251": 1.82, "O130–Fe251": 1.85, "Hf138–O227": 2.42, "O220–Fe251": 2.15, "O220–H252": 1.01}, "broken_bonds_angstrom": {"In5–O61": 3.78, "In5–O128": 3.79, "In7–O61": 3.88, "In9–O71": 2.6, "In11–O128": 2.76, "In13–O90": 2.79, "In15–O111": 3.03, "In23–O111": 3.13, "In24–O61": 2.84, "In24–O174": 2.91, "In44–O239": 2.71, "In45–O233": 3.25, "O129–Hf131": 3.1, "Hf138–O184": 3.03, "Hf169–O183": 3.06}}, {"eV_higher": 0.52, "net_spin_moment_mu_B": 2, "new_bonds_angstrom": {"In5–O89": 2.28, "In5–O104": 2.22, "In13–O174": 2.14, "In16–O184": 2.23, "In23–O78": 2.32, "In30–O233": 2.28, "In44–O111": 2.2, "O61–O128": 1.45, "O61–Fe251": 1.78, "O107–Fe251": 1.89, "O111–Fe251": 1.84, "O130–Fe251": 1.89, "Hf138–O227": 2.41, "O220–Fe251": 1.77, "O226–H252": 0.97}, "broken_bonds_angstrom": {"In5–O61": 3.85, "In5–O128": 3.84, "In7–O61": 3.94, "In9–O71": 2.63, "In11–O128": 2.79, "In13–O90": 2.88, "In15–O111": 3.16, "In23–O111": 3.19, "In24–O61": 2.81, "In24–O174": 3.01, "In37–O83": 2.71, "In44–O239": 2.91, "In45–O233": 3.25, "O129–Hf131": 3.06, "Hf138–O184": 3.02, "Hf169–O183": 3.01}}, {"eV_higher": 0.74, "net_spin_moment_mu_B": 4, "new_bonds_angstrom": {"In5–O89": 2.28, "In5–O104": 2.23, "In13–O174": 2.32, "In16–O184": 2.26, "In23–O78": 2.33, "In30–O233": 2.29, "In44–O111": 2.25, "O61–O128": 1.41, "O61–Fe251": 1.82, "O107–Fe251": 1.99, "O107–H252": 1.0, "O111–Fe251": 1.85, "O130–Fe251": 1.84, "Hf138–O227": 2.42, "O220–Fe251": 1.87}, "broken_bonds_angstrom": {"In5–O61": 3.89, "In5–O128": 3.94, "In7–O61": 4.17, "In9–O71": 2.6, "In11–O128": 2.96, "In15–O111": 2.86, "In23–O111": 3.09, "In24–O61": 3.3, "In24–O174": 2.67, "In42–O81": 2.75, "In44–O239": 2.71, "In45–O233": 3.27, "O107–Hf139": 3.19, "O129–Hf131": 3.14, "Hf138–O184": 3.0, "Hf166–O197": 3.2, "Hf169–O183": 3.38}}, {"eV_higher": 0.89, "net_spin_moment_mu_B": 4, "new_bonds_angstrom": {"In5–O89": 2.24, "In5–O104": 2.24, "In13–O174": 2.2, "In16–O184": 2.24, "In23–O78": 2.34, "In30–O233": 2.29, "In44–O111": 2.4, "O61–O128": 1.42, "O61–Fe251": 1.85, "O107–Fe251": 1.83, "O111–Fe251": 2.04, "O111–H252": 0.98, "O130–Fe251": 1.84, "Hf138–O227": 2.46, "O220–Fe251": 1.89}, "broken_bonds_angstrom": {"In5–O61": 3.77, "In5–O128": 3.85, "In7–O61": 3.99, "In9–O71": 2.59, "In11–O128": 3.01, "In13–O90": 2.67, "In15–O111": 3.32, "In23–O111": 3.05, "In24–O61": 2.94, "In24–O174": 2.79, "In45–O233": 3.31, "O129–Hf131": 3.06, "Hf138–O184": 3.03, "Hf169–O183": 2.98}}, {"eV_higher": 1.03, "net_spin_moment_mu_B": 4, "new_bonds_angstrom": {"In5–O89": 2.27, "In5–O104": 2.22, "In13–O174": 2.16, "In16–O184": 2.25, "In23–O78": 2.32, "In30–O233": 2.31, "In44–O111": 2.29, "O61–O128": 1.42, "O61–Fe251": 1.83, "O87–H252": 0.99, "O107–Fe251": 1.87, "O111–Fe251": 1.91, "O130–Fe251": 1.86, "Hf138–O227": 2.4, "O220–Fe251": 1.87}, "broken_bonds_angstrom": {"In5–O61": 3.83, "In5–O128": 3.89, "In7–O61": 4.21, "In9–O71": 2.67, "In11–O128": 2.99, "In13–O90": 2.77, "In15–O111": 2.96, "In23–O111": 3.27, "In24–O61": 2.98, "In24–O174": 2.89, "In37–O83": 2.74, "In44–O239": 2.75, "In45–O233": 3.29, "O129–Hf131": 3.07, "Hf138–O184": 3.01, "Hf169–O183": 2.99}}, {"eV_higher": 2.82, "net_spin_moment_mu_B": 0, "new_bonds_angstrom": {"In16–O184": 2.28, "O61–H252": 0.97, "O107–Fe251": 1.62, "O111–Fe251": 1.63, "O130–Fe251": 1.72, "Hf138–O227": 2.48, "O220–Fe251": 1.72}, "broken_bonds_angstrom": {"In15–O111": 3.09, "In23–O111": 3.42, "In24–O107": 2.9, "O129–Hf131": 3.17, "Hf138–O184": 2.91, "Hf166–O197": 2.95, "Hf169–O183": 3.3}}]}, "charge +3": {"HSE06": [{"eV_higher": 0.84, "net_spin_moment_mu_B": 3, "new_bonds_angstrom": {"In2–O216": 2.39, "In13–O174": 2.22, "In16–O184": 2.36, "In46–O220": 2.48, "O61–Fe251": 1.8, "O87–Fe251": 2.02, "O107–Fe251": 1.87, "O111–Fe251": 1.76, "O130–Fe251": 1.93, "Hf138–O227": 2.5, "O220–H252": 0.97}, "broken_bonds_angstrom": {"In2–O79": 2.73, "In7–O61": 2.6, "In13–O90": 2.77, "In15–O111": 3.14, "In23–O111": 3.09, "O113–Hf142": 2.93, "O129–Hf131": 3.16, "Hf169–O183": 2.99}}], "r²SCAN": [{"eV_higher": 0.05, "net_spin_moment_mu_B": 3, "new_bonds_angstrom": {"In13–O174": 2.32, "In16–O184": 2.3, "O61–Fe251": 1.77, "O87–Fe251": 1.95, "O107–Fe251": 1.89, "O111–Fe251": 1.76, "O130–Fe251": 1.95, "Hf138–O227": 2.46, "Hf139–O250": 2.69, "O220–Fe251": 1.97, "O220–H252": 0.97}, "broken_bonds_angstrom": {"In7–O61": 2.87, "In21–O220": 3.24, "In23–O111": 2.93, "In42–O81": 2.75, "O113–Hf142": 3.11, "O129–Hf131": 3.16, "Hf138–O184": 2.9, "Hf169–O183": 3.02}}, {"eV_higher": 0.06, "net_spin_moment_mu_B": 5, "new_bonds_angstrom": {"In5–O89": 2.29, "In5–O104": 2.2, "In13–O174": 2.14, "In16–O184": 2.26, "In23–O78": 2.38, "In30–O233": 2.33, "In44–O111": 2.15, "O61–O128": 1.48, "O61–Fe251": 1.94, "O107–Fe251": 1.99, "O111–Fe251": 1.98, "O130–Fe251": 2.0, "Hf138–O227": 2.49, "O220–Fe251": 1.93, "O226–H252": 0.98}, "broken_bonds_angstrom": {"In5–O61": 3.69, "In5–O128": 3.72, "In7–O61": 3.78, "In9–O71": 2.54, "In13–O90": 2.89, "In15–O111": 3.09, "In23–O111": 3.09, "In24–O174": 3.06, "In44–O239": 3.09, "In45–O233": 3.14, "Hf138–O184": 2.97}}, {"eV_higher": 0.36, "net_spin_moment_mu_B": 3, "new_bonds_angstrom": {"In5–O89": 2.28, "In5–O104": 2.21, "In5–O112": 2.49, "In13–O174": 2.14, "In16–O184": 2.25, "In23–O78": 2.35, "In30–O233": 2.32, "In44–O111": 2.16, "O61–O128": 1.49, "O61–Fe251": 1.8, "O107–Fe251": 1.94, "O111–Fe251": 1.9, "O130–Fe251": 1.9, "Hf138–O227": 2.45, "O220–Fe251": 2.02, "O226–H252": 0.99}, "broken_bonds_angstrom": {"In5–O61": 3.82, "In5–O128": 3.79, "In7–O61": 3.91, "In9–O71": 2.57, "In11–O128": 2.65, "In13–O90": 2.86, "In15–O111": 3.04, "In23–O111": 3.13, "In24–O174": 3.03, "In44–O239": 3.01, "In45–O233": 3.19, "O129–Hf131": 3.0, "Hf138–O184": 2.99, "Hf169–O183": 2.91}}, {"eV_higher": 0.67, "net_spin_moment_mu_B": 1, "new_bonds_angstrom": {"In13–O174": 2.32, "O61–Fe251": 1.78, "O87–Fe251": 1.95, "O107–Fe251": 2.04, "O111–Fe251": 1.83, "O130–Fe251": 1.92, "Hf138–O227": 2.62, "O220–Fe251": 1.98, "O220–H252": 0.97}, "broken_bonds_angstrom": {"In7–O61": 2.97, "In21–O220": 3.04, "In23–O111": 2.79, "O113–Hf142": 3.14, "O129–Hf131": 3.29, "Hf169–O183": 3.3}}, {"eV_higher": 0.75, "net_spin_moment_mu_B": 1, "new_bonds_angstrom": {"In2–O216": 2.4, "In13–O174": 2.39, "In16–O184": 2.34, "In46–O220": 2.46, "O61–Fe251": 1.89, "O87–Fe251": 1.85, "O107–Fe251": 1.84, "O111–Fe251": 1.73, "O130–Fe251": 2.0, "Hf138–O227": 2.55, "Hf139–O250": 2.5, "O220–H252": 0.97}, "broken_bonds_angstrom": {"In2–O79": 2.7, "In15–O111": 3.09, "In23–O111": 3.1, "O113–Hf142": 3.02, "O129–Hf131": 3.1, "Hf169–O183": 2.98}}, {"eV_higher": 0.95, "net_spin_moment_mu_B": 1, "new_bonds_angstrom": {"In13–O174": 2.4, "In16–O184": 2.3, "O61–Fe251": 1.88, "O87–Fe251": 1.79, "O107–Fe251": 1.8, "O111–Fe251": 1.67, "O130–Fe251": 1.95, "Hf138–O227": 2.5, "Hf139–O250": 2.69, "O220–H252": 0.98}, "broken_bonds_angstrom": {"In15–O111": 3.04, "In23–O111": 3.19, "O113–Hf142": 3.04, "O129–Hf131": 3.16, "Hf138–O184": 2.87, "Hf169–O183": 3.16}}, {"eV_higher": 1.32, "net_spin_moment_mu_B": 3, "new_bonds_angstrom": {"O61–O107": 1.46, "O61–Fe251": 1.88, "O87–Fe251": 2.25, "O107–Fe251": 2.01, "O111–Fe251": 1.79, "O130–Fe251": 1.84, "O220–Fe251": 2.32, "O220–H252": 0.98}, "broken_bonds_angstrom": {"In7–O61": 3.89, "In24–O61": 2.86, "O113–Hf142": 2.92, "O129–Hf131": 3.17, "Hf166–O197": 3.16, "Hf169–O183": 3.4}}, {"eV_higher": 1.63, "net_spin_moment_mu_B": 3, "new_bonds_angstrom": {"In2–O216": 2.37, "In13–O174": 2.3, "In16–O184": 2.26, "In23–O78": 2.49, "O61–O111": 1.47, "O87–Fe251": 1.96, "O107–Fe251": 1.96, "O111–Fe251": 1.83, "O130–Fe251": 1.82, "Hf138–O227": 2.43, "O220–Fe251": 2.1, "O220–H252": 0.98}, "broken_bonds_angstrom": {"In2–O79": 2.75, "In8–O96": 2.64, "In13–O90": 2.56, "In15–O111": 3.28, "In23–O111": 4.18, "O113–Hf142": 2.93, "O129–Hf131": 3.1, "Hf138–O184": 2.96, "Hf169–O183": 2.99}}]}, "charge +2": {"r²SCAN": [{"eV_higher": 0.59, "net_spin_moment_mu_B": 4, "new_bonds_angstrom": {"In13–O174": 2.3, "In16–O184": 2.28, "O61–Fe251": 1.79, "O107–Fe251": 1.83, "O111–Fe251": 1.97, "O111–H252": 0.98, "O130–Fe251": 1.91, "Hf138–O227": 2.53, "O220–Fe251": 2.01}, "broken_bonds_angstrom": {"In7–O61": 3.42, "In13–O90": 2.62, "In15–O111": 3.16, "In23–O111": 3.1, "Hf138–O184": 2.94}}, {"eV_higher": 0.75, "net_spin_moment_mu_B": 2, "new_bonds_angstrom": {"In13–O174": 2.32, "In16–O184": 2.42, "O61–Fe251": 1.94, "O87–Fe251": 1.89, "O107–Fe251": 1.85, "O111–Fe251": 1.74, "O130–Fe251": 1.95, "Hf138–O227": 2.58, "Hf139–O250": 2.7, "O220–H252": 0.98}, "broken_bonds_angstrom": {"In23–O111": 2.89, "O113–Hf142": 3.03, "O129–Hf131": 3.13, "Hf169–O183": 3.01}}, {"eV_higher": 0.86, "net_spin_moment_mu_B": 4, "new_bonds_angstrom": {"In13–O174": 2.28, "In16–O184": 2.34, "O61–Fe251": 1.82, "O107–Fe251": 2.04, "O107–H252": 1.0, "O111–Fe251": 1.78, "O130–Fe251": 1.89, "Hf138–O227": 2.59, "O220–Fe251": 1.99}, "broken_bonds_angstrom": {"In7–O61": 3.47, "In13–O90": 2.76, "In23–O111": 3.01}}, {"eV_higher": 1.04, "net_spin_moment_mu_B": 4, "new_bonds_angstrom": {"In13–O174": 2.31, "In16–O184": 2.31, "O61–Fe251": 1.94, "O61–H252": 0.97, "O107–Fe251": 1.87, "O111–Fe251": 1.8, "O130–Fe251": 1.9, "Hf138–O227": 2.51, "O220–Fe251": 1.94}, "broken_bonds_angstrom": {"In7–O61": 3.34, "In23–O111": 3.06, "O129–Hf131": 3.04, "Hf138–O184": 2.88, "Hf169–O183": 2.87}}, {"eV_higher": 1.44, "net_spin_moment_mu_B": 2, "new_bonds_angstrom": {"In2–O216": 2.42, "In13–O174": 2.37, "In46–O220": 2.45, "O61–Fe251": 1.94, "O87–Fe251": 2.09, "O107–Fe251": 1.88, "O111–Fe251": 1.8, "O130–Fe251": 2.02, "Hf139–O250": 2.52, "O220–H252": 0.97}, "broken_bonds_angstrom": {"In15–O111": 2.84, "In23–O111": 2.82, "O113–Hf142": 2.97, "O129–Hf131": 3.08, "Hf169–O183": 2.9}}, {"eV_higher": 1.8, "net_spin_moment_mu_B": 0, "new_bonds_angstrom": {"In13–O174": 2.44, "In16–O184": 2.3, "O61–Fe251": 1.97, "O87–Fe251": 1.78, "O107–Fe251": 1.76, "O111–Fe251": 1.7, "O130–Fe251": 2.02, "Hf138–O227": 2.48, "Hf139–O250": 2.54, "O220–H252": 0.98}, "broken_bonds_angstrom": {"In15–O111": 3.38, "In23–O111": 3.42, "O113–Hf142": 2.87, "O129–Hf131": 3.12, "Hf138–O184": 2.88, "Hf169–O183": 3.08}}]}, "charge +1": {"r²SCAN": [{"eV_higher": 0.22, "net_spin_moment_mu_B": 5, "new_bonds_angstrom": {"In13–O174": 2.34, "In16–O184": 2.42, "O61–H252": 0.99, "O107–Fe251": 1.93, "O111–Fe251": 1.88, "O130–Fe251": 1.9, "Hf138–O227": 2.56, "O220–Fe251": 1.9}, "broken_bonds_angstrom": {"In23–O111": 3.22, "O129–Hf131": 3.01, "Hf169–O183": 2.87}}, {"eV_higher": 0.37, "net_spin_moment_mu_B": 5, "new_bonds_angstrom": {"O61–Fe251": 2.11, "O87–Fe251": 2.19, "O107–Fe251": 1.93, "O111–Fe251": 2.09, "O111–H252": 0.98, "O130–Fe251": 2.03, "O220–Fe251": 2.13}, "broken_bonds_angstrom": {"In15–O111": 3.07, "In23–O111": 2.67}}, {"eV_higher": 0.43, "net_spin_moment_mu_B": 5, "new_bonds_angstrom": {"In16–O184": 2.48, "In46–O220": 2.3, "O61–Fe251": 1.98, "O87–Fe251": 1.96, "O107–Fe251": 1.92, "O111–Fe251": 1.97, "O111–H252": 0.99, "O130–Fe251": 2.09}, "broken_bonds_angstrom": {"In15–O111": 3.47, "In23–O111": 3.16}}, {"eV_higher": 0.54, "net_spin_moment_mu_B": 3, "new_bonds_angstrom": {"In13–O174": 2.33, "O61–Fe251": 1.99, "O87–Fe251": 2.15, "O107–Fe251": 1.89, "O111–Fe251": 1.81, "O130–Fe251": 1.99, "Hf139–O250": 2.69, "O220–H252": 0.98}, "broken_bonds_angstrom": {"In23–O111": 2.73, "O113–Hf142": 2.98, "O129–Hf131": 3.11, "Hf169–O183": 2.95}}, {"eV_higher": 0.66, "net_spin_moment_mu_B": 5, "new_bonds_angstrom": {"In13–O174": 2.26, "O61–Fe251": 1.94, "O107–Fe251": 2.28, "O107–H252": 0.99, "O111–Fe251": 1.93, "O130–Fe251": 2.02, "O220–Fe251": 1.96}, "broken_bonds_angstrom": {"In7–O61": 3.24, "In13–O90": 2.84}}, {"eV_higher": 1.02, "net_spin_moment_mu_B": 1, "new_bonds_angstrom": {"In13–O174": 2.3, "O61–Fe251": 1.95, "O87–Fe251": 2.0, "O107–Fe251": 1.92, "O111–Fe251": 1.86, "O130–Fe251": 1.97, "Hf139–O250": 2.72, "O220–H252": 0.98}, "broken_bonds_angstrom": {"In13–O90": 2.58, "O113–Hf142": 2.99, "O129–Hf131": 3.1, "Hf169–O183": 2.92}}, {"eV_higher": 1.2, "net_spin_moment_mu_B": 1, "new_bonds_angstrom": {"In13–O174": 2.41, "O61–Fe251": 1.92, "O87–Fe251": 1.99, "O107–Fe251": 1.91, "O111–Fe251": 1.83, "O130–Fe251": 2.01, "Hf139–O250": 2.55, "O220–H252": 0.97}, "broken_bonds_angstrom": {"In15–O111": 2.77, "In23–O111": 2.74, "O129–Hf131": 3.06, "Hf169–O183": 2.87}}]}}, "charges_tried_and_not_held_with_the_passivant": {"HSE06": {"+5": "the charge or a change of bonds went elsewhere in the stack"}, "r²SCAN": {"+5": "the charge or a change of bonds went elsewhere in the stack", "−1": "an electron lay in the stack's own empty states, wholly or in part"}}, "run_times": ["r²SCAN relaxation in our DFT code, 51 runs (250 to 251 atoms): 114 to 5,155 s each on 16 vCPUs (AMD EPYC, Intel Xeon, Intel Xeon 6975P-C).", "search of the defect's forms with the learned potential PET-MAD, 6 runs (250 to 251 atoms): 208 to 703 s each on 16 vCPUs (AMD EPYC, Intel Xeon).", "r²SCAN single point with a search for lower states in our DFT code, 3 runs (250 to 251 atoms): 163 to 321 s each on 32 vCPUs (AMD EPYC).", "r²SCAN rough single points on the proposed forms in our DFT code, 19 runs (250 to 251 atoms): 172 to 819 s each on 16 vCPUs (AMD EPYC, Intel Xeon, Intel Xeon 6975P-C).", "r²SCAN relaxation in our DFT code, 99 runs (250 to 251 atoms): 17 to 77 s each on one H100.", "relaxations with a learned potential, and not DFT, 19 runs (250 to 251 atoms): 8 to 22 s each on one shared H100.", "r²SCAN single point with a search for lower states in our DFT code, 10 runs (250 to 251 atoms): 22 to 35 s each on one H100.", "HSE06 relaxation in our DFT code, 4 runs (250 to 251 atoms): 23 to 82 s each on one H200.", "HSE06 single point with a search for lower states in our DFT code, 3 runs (250 to 251 atoms): 55 to 67 s each on one H200.", "HSE06 relaxation in our DFT code, 15 runs (250 to 251 atoms): 31 to 141 s each on one H100.", "HSE06 relaxation in our DFT code (250 atoms): 2,101 s on 32 vCPUs (Intel Xeon).", "HSE06 single point with a search for lower states in our DFT code, 9 runs (250 to 251 atoms): 86 to 129 s each on one H100.", "HISS single point with a search for lower states in our DFT code, 9 runs (250 to 251 atoms): 101 to 150 s each on one H100.", "HISS single point with a search for lower states in our DFT code (250 atoms): 83 s on one H200.", "TASK single point with a search for lower states in our DFT code, 9 runs (250 to 251 atoms): 23 to 34 s each on one H100.", "TASK single point with a search for lower states in our DFT code (250 atoms): 154 s on 32 vCPUs (AMD EPYC).", "r²SCAN displacements of hydrogen in our DFT code (251 atoms): 1,350 s on 16 vCPUs (AMD EPYC)."]}